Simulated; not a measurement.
{"material": "amorphous ZrO₂", "defect": "Os in place of Zr", "method": "These results are calculated by density functional theory, in the hybrid HSE06 unless a key names another functional. The film is modelled by 6 periodic cells, with no surface, which were chosen from 12 for a low energy and a wide gap. First the learned potential PET-MAD-S 1.6 quenched them from the melt at about 70 K/ps, with springs to keep hot anions from pairing. r²SCAN then aged each by keeping whichever of over 100 local disturbances lowered it, and r²SCAN+rVV10 relaxed it to zero stress. Plain r²SCAN then relaxed its atoms once more. Each site is a random Zr atom of a cell. The film only relaxes about the defect, and isn't melted or annealed with it, so an impurity that was there during growth may be bonded otherwise. Our plane-wave PAW DFT code relaxed each charge at fixed volume and spin, first in r²SCAN (500 eV) from distorted starts and from the neighbouring charges' structures, and then in HSE06 (450 eV) from the best of those, at Γ. Spin–orbit coupling and zero-point motion are left out. Charged cells have Kumagai and Oba's correction, and vertical levels that of Gake et al., both in our own code, with the film's dielectric constants from perturbation theory in r²SCAN, at Γ in one to three of its cells.", "known_error": "In our tests, mostly on vacancies, H and main-group guests in oxides and nitrides, a site's thermodynamic level in HSE06 moved by 0.05 eV in VASP at the same structures (root mean square), by 0.2 in a cell four times as large, and by 0.2 with 60% more starts, which moved a mean of six sites by 0.1. Most hardly moved, and a few by 1 eV or more. Those starts moved HSE06's vertical levels by 0.4 eV, and formation energies in both HSE06 and r²SCAN by 0.2, apart from two sites in Si₃N₄. Where we compared them, HSE06's gaps of such cells lay from about 1.5 eV under measured ones (SiO₂ and AlN) to about 1 over (Nb₂O₅), so whether a level near an edge is in a real film's gap isn't settled.", "check_against_measurements": "In HSE06, eleven vertical levels in amorphous oxides were 0.9 eV from measured absorption, photoemission and detrapping energies (root mean square), which misses our bar of 0.6, though an absorption also has the attraction that these leave out. The error in a change was 1.2 eV, against 2.1 for predicting none. HSE06's thermodynamic levels in two silicate glasses failed against redox potentials in melts: under 80% of pairs were in order, and changes were worse than predicting none. A melt compensates each charge and these cells don't, and the errors follow the defect's charge, by about 1 eV for each unit.", "definitions": "A level is the Fermi level at which two relaxed charges are equal in energy, whatever barrier lies between them. A vertical level keeps the atoms of its first charge, and has no attraction between electron and hole. Each method's edges are its own highest filled and lowest empty levels of the same cell with nothing added. They can be tail states, and they and the film's own traps can lie on the miscoordinated atoms that a fast quench leaves. U is the level at which a charge gains an electron less that at which it loses one. It is given only at sites where every carrier is on or beside the defect, and the spin on the Os changes in both steps with no bond between anions made or broken, so its mean needn't be the difference of the mean levels. A carrier counts as spread if under about half of it lies in a sphere of 15 atoms' volume. So small a cell can't hold a shallow, hydrogen-like state. A state with no unpaired electron is spin-restricted. Each method has its own state of each charge, which is the lowest that it found, except that one with a spread carrier has to be 0.7 eV lower to count, and one with a carrier trapped elsewhere 0.5 eV. Charges that weren't tried can be lower, as the film itself can trap further carriers. A bond is any contact within 0.45 Å of the covalent radii's sum that no third atom bridges at over 80°. Formation energies have the Fermi level at the method's own valence edge, and exchange atoms with hcp Os and ω-Zr. They leave out what the glass itself gained, where undoing the defect shows a gain. If the Os held all the change, its formal valence would be the charge plus 4. An atom's spin or share is that in its Voronoi cell.", "charges_tried": ["+2", "+1", "0", "−1", "−2"], "site": "1 of 6", "place_angstrom": [8.75, 6.02, 10.06], "bonds_of_the_Zr_that_was_there_in_r2scan": "O at 2.04, O at 2.11, O at 2.12, O at 2.13, O at 2.14, O at 2.37, O at 2.46 Å", "the_host_cells_atoms_by_number_of_bonds_in_r2scan": {"O": {"2": 1, "3": 48, "4": 23}, "Zr": {"5": 1, "6": 12, "7": 23}}, "structure_before_relaxing_made_from_the_r2scan_host": {"lattice_angstrom": [[10.781, -0.243, 0.271], [-0.239, 11.402, 0.036], [0.272, 0.034, 10.858]], "positions_angstrom": {"O1": [11.08, 0.84, 10.55], "O2": [0.97, 1.37, 7.25], "O3": [10.12, 6.13, 8.56], "O4": [5.57, 4.63, 1.1], "O5": [1.54, 9.35, 1.35], "O6": [9.0, 8.12, 9.72], "O7": [5.75, 11.24, 7.45], "O8": [2.54, 5.81, 5.42], "O9": [9.94, 6.13, 0.72], "O10": [10.01, 3.56, 1.99], "O11": [0.52, 10.02, 9.43], "O12": [8.1, 4.27, 5.64], "O13": [11.04, 8.69, 3.85], "O14": [5.45, 4.95, 3.89], "O15": [10.36, 9.97, 7.36], "O16": [4.99, 7.62, 0.93], "O17": [-0.52, 7.84, 6.15], "O18": [5.62, 1.86, 1.36], "O19": [8.41, 4.07, 10.84], "O20": [6.07, 11.73, 3.92], "O21": [2.15, 5.17, 8.2], "O22": [10.06, 2.67, 4.63], "O23": [7.68, 6.67, 6.72], "O24": [0.89, 3.88, 10.21], "O25": [4.41, 1.62, 6.08], "O26": [2.54, 5.73, 0.32], "O27": [3.29, 10.88, 4.7], "O28": [9.12, -0.2, 4.6], "O29": [1.23, 0.35, 2.14], "O30": [2.76, -0.11, 10.47], "O31": [3.28, 3.02, 0.6], "O32": [5.83, 7.79, 3.59], "O33": [5.27, 1.02, 9.83], "O34": [-0.43, 5.56, 4.37], "O35": [0.93, 6.89, 2.11], "O36": [8.14, 5.87, 2.97], "O37": [4.39, 6.22, 8.71], "O38": [1.71, 8.08, 8.19], "O39": [9.53, 9.22, 1.45], "O40": [6.79, 6.54, 9.44], "O41": [3.18, 8.34, 5.77], "O42": [7.19, 1.91, 5.92], "O43": [7.02, 2.24, 8.62], "O44": [8.09, 4.61, 8.17], "O45": [1.83, 4.36, 2.76], "O46": [7.95, 9.43, 6.35], "O47": [5.34, 3.95, 9.29], "O48": [3.11, 2.7, 8.68], "O49": [8.62, 0.52, 7.54], "O50": [9.14, 12.41, 2.06], "O51": [3.34, 8.42, 10.37], "O52": [5.46, 3.86, 6.73], "O53": [7.6, 7.27, 0.99], "O54": [1.35, 13.51, 4.16], "O55": [4.26, 8.84, 8.1], "O56": [7.71, 1.47, 0.09], "O57": [8.6, 8.17, 4.15], "O58": [2.2, 3.26, 6.22], "O59": [4.01, -0.4, 2.04], "O60": [6.9, -1.09, 1.78], "O61": [2.76, 11.06, 7.49], "O62": [4.19, 2.66, 3.62], "O63": [8.66, 10.75, 9.94], "O64": [9.89, 2.33, 8.91], "O65": [3.8, 6.16, 2.57], "O66": [6.35, 9.64, 9.93], "O67": [5.17, 6.74, 6.21], "O68": [7.3, 2.79, 3.3], "O69": [0.91, -0.24, 4.74], "O70": [3.38, 8.62, 3.16], "O71": [10.54, 3.9, 6.92], "O72": [5.75, 9.67, 5.21], "Zr73": [6.19, 6.28, 2.16], "Zr74": [4.95, 2.17, 7.93], "Zr75": [7.76, 9.18, 0.33], "Zr76": [7.16, 0.15, 9.12], "Zr77": [3.02, 6.83, 7.28], "Zr78": [9.77, 7.43, 2.54], "Zr79": [0.27, 10.77, 0.55], "Zr80": [10.62, 0.96, 3.77], "Zr81": [2.57, 9.82, 9.11], "Zr82": [2.13, -1.22, 3.24], "Zr83": [5.73, 3.05, 4.8], "Zr84": [5.13, 9.99, 3.16], "Zr85": [10.4, 0.12, 8.64], "Zr86": [6.22, 5.5, 7.68], "Zr87": [3.86, 4.08, 2.33], "Zr88": [1.07, 3.33, 8.03], "Zr89": [9.64, 2.4, 0.26], "Zr90": [5.27, 7.92, 9.79], "Zr91": [7.38, -0.11, 5.74], "Zr92": [3.96, 6.89, 4.46], "Zr93": [7.01, 7.96, 5.35], "Zr94": [8.51, 2.8, 7.26], "Zr95": [2.76, 7.63, 1.37], "Zr96": [10.51, 8.19, 8.39], "Zr97": [3.4, 4.5, 9.7], "Zr98": [1.14, 4.1, 4.72], "Zr99": [0.68, 5.1, 1.08], "Zr100": [4.07, 1.07, 11.47], "Zr101": [4.12, 10.05, 6.43], "Zr102": [8.82, 4.11, 3.72], "Zr103": [6.63, 3.13, 10.69], "Zr104": [2.4, 1.22, 5.74], "Zr105": [7.3, 1.0, 2.21], "Zr106": [9.49, 5.68, 6.56], "Zr107": [9.9, 9.42, 5.4], "Os108": [8.75, 6.02, 10.06]}}, "gap_in_hse06_ev": 5.28, "gap_in_r2scan_ev": 4.11, "levels": [{"charges": "+2/+1", "above_valence_edge_in_hse06_ev": 1.47, "below_conduction_edge_in_hse06_ev": 3.81, "above_valence_edge_in_r2scan_ev": 0.9}, {"charges": "+1/0", "above_valence_edge_in_hse06_ev": 2.79, "below_conduction_edge_in_hse06_ev": 2.49, "above_valence_edge_in_r2scan_ev": 2.12}, {"charges": "0/−1", "above_valence_edge_in_hse06_ev": 3.25, "below_conduction_edge_in_hse06_ev": 2.03, "above_valence_edge_in_r2scan_ev": 2.47}, {"charges": "−1/−2", "above_valence_edge_in_hse06_ev": 3.65, "below_conduction_edge_in_hse06_ev": 1.63, "above_valence_edge_in_r2scan_ev": 2.86}], "vertical_levels": [{"from_charge": "+2", "to_charge": "+1", "above_valence_edge_in_hse06_ev": 2.65, "below_conduction_edge_in_hse06_ev": 2.63}, {"from_charge": "+1", "to_charge": "+2", "above_valence_edge_in_hse06_ev": 0.53, "below_conduction_edge_in_hse06_ev": 4.75}, {"from_charge": "+1", "to_charge": "0", "above_valence_edge_in_hse06_ev": 3.84, "below_conduction_edge_in_hse06_ev": 1.44}, {"from_charge": "0", "to_charge": "+1", "above_valence_edge_in_hse06_ev": 1.71, "below_conduction_edge_in_hse06_ev": 3.57}, {"from_charge": "0", "to_charge": "−1", "above_valence_edge_in_hse06_ev": 4.33, "below_conduction_edge_in_hse06_ev": 0.96}, {"from_charge": "−1", "to_charge": "0", "above_valence_edge_in_hse06_ev": 2.06, "below_conduction_edge_in_hse06_ev": 3.22}, {"from_charge": "−1", "to_charge": "−2", "above_valence_edge_in_hse06_ev": 4.54, "below_conduction_edge_in_hse06_ev": 0.74}, {"from_charge": "−2", "to_charge": "−1", "above_valence_edge_in_hse06_ev": 2.79, "below_conduction_edge_in_hse06_ev": 2.49}], "u_by_charge_in_hse06_ev": {"+1": 1.31, "0": 0.46, "−1": 0.4}, "states_in_hse06": [{"charge": "+2", "unpaired_electrons": 2, "carriers": "on or beside the defect", "lowest_of_the_charges_tried_at_fermi_levels": "below 1.47 eV", "formation_energy_in_r2scan_ev": 6.01, "correction_included_in_hse06_ev": 0.35, "bonds_of_the_added_Os": "O at 1.84, O at 1.86, O at 1.87, O at 1.91, O at 1.93, O at 2.06 Å", "atoms_with_most_spin": [{"atom": "Os108", "spin": 1.26}, {"atom": "O19", "spin": 0.23, "from_the_added_atom_angstrom": 1.9, "bonds": "Os at 1.91, Zr at 2.08, Zr at 2.31 Å"}, {"atom": "O6", "spin": 0.13, "from_the_added_atom_angstrom": 1.9, "bonds": "Os at 1.93, Zr at 2.07, Zr at 2.20 Å"}, {"atom": "O3", "spin": 0.1, "from_the_added_atom_angstrom": 1.8, "bonds": "Os at 1.84, Zr at 2.22, Zr at 2.27 Å"}], "unpaired_electrons_tried_in_either_method": [0, 2], "starts": {"HSE06": 1, "r²SCAN": 13}, "largest_force_ev_per_angstrom": 0.021, "relaxed_positions_of_atoms_that_moved_over_0.15_angstrom": {"O1": [10.99, 0.97, 10.6], "O2": [0.76, 1.4, 7.38], "O3": [9.88, 6.27, 8.73], "O4": [5.71, 4.68, 0.96], "O5": [1.25, 9.17, 1.35], "O6": [9.07, 8.34, 9.84], "O7": [5.73, 11.23, 7.26], "O9": [10.24, 6.46, 0.59], "O10": [9.94, 3.85, 2.04], "O11": [0.53, 10.2, 9.4], "O13": [11.25, 8.69, 3.99], "O14": [4.5, 4.01, 4.0], "O15": [10.19, 10.03, 7.43], "O16": [5.61, 8.05, 0.73], "O17": [-0.36, 7.84, 6.26], "O18": [6.01, 0.49, 0.32], "O19": [8.91, 4.61, 10.66], "O25": [4.19, 1.5, 5.98], "O27": [3.42, 10.69, 4.58], "O30": [2.72, -0.12, 10.66], "O31": [3.37, 2.9, 0.39], "O32": [5.83, 7.91, 3.37], "O33": [4.72, 0.63, 9.3], "O35": [1.07, 6.8, 2.17], "O36": [7.51, 5.78, 3.37], "O37": [4.69, 6.5, 8.21], "O39": [9.48, 9.51, 1.41], "O40": [7.19, 6.33, 9.97], "O41": [3.51, 8.18, 5.86], "O43": [6.81, 2.2, 8.73], "O44": [7.73, 4.46, 8.22], "O45": [1.95, 4.28, 2.66], "O46": [8.02, 9.29, 6.14], "O47": [5.17, 4.08, 9.04], "O48": [2.96, 2.67, 8.54], "O49": [8.47, 0.51, 7.62], "O50": [9.01, 12.6, 2.09], "O51": [3.51, 8.51, 10.45], "O52": [5.49, 3.6, 6.47], "O53": [8.07, 7.33, 1.23], "O55": [4.3, 9.14, 8.21], "O56": [7.57, 2.46, 0.47], "O57": [8.85, 8.12, 3.99], "O58": [1.92, 3.26, 6.24], "O59": [3.94, -0.57, 1.98], "O60": [7.03, -1.06, 2.05], "O61": [2.57, 10.94, 7.3], "O62": [4.99, 2.06, 2.25], "O63": [8.41, 11.05, 10.22], "O64": [9.7, 2.37, 9.03], "O65": [4.13, 6.16, 2.39], "O66": [6.58, 9.48, 9.57], "O67": [5.5, 6.39, 5.49], "O71": [10.31, 3.94, 7.11], "Zr73": [6.29, 6.46, 1.92], "Zr74": [4.8, 2.16, 7.86], "Zr75": [7.54, 9.33, 0.47], "Zr76": [6.85, 0.12, 9.15], "Zr77": [2.85, 6.84, 7.28], "Zr78": [10.2, 7.89, 2.41], "Zr79": [0.25, 10.94, 0.5], "Zr81": [2.66, 10.05, 9.13], "Zr83": [5.61, 2.44, 4.6], "Zr85": [10.16, 0.18, 8.78], "Zr86": [6.16, 5.32, 7.12], "Zr87": [4.03, 3.97, 2.1], "Zr88": [0.9, 3.35, 8.08], "Zr89": [9.6, 2.56, 0.37], "Zr90": [5.29, 8.0, 9.61], "Zr92": [3.9, 6.77, 4.36], "Zr93": [7.13, 7.81, 5.01], "Zr94": [8.37, 2.75, 7.29], "Zr96": [10.57, 8.36, 8.42], "Zr97": [3.3, 4.32, 9.72], "Zr100": [4.33, 0.95, 11.42], "Zr102": [8.68, 4.18, 3.81], "Zr103": [7.01, 3.93, 10.14], "Zr104": [2.15, 1.19, 5.88], "Zr105": [7.1, 1.14, 2.04], "Os108": [9.01, 6.48, 10.34]}}, {"charge": "+1", "unpaired_electrons": 3, "carriers": "on or beside the defect", "lowest_of_the_charges_tried_at_fermi_levels": "above 1.47 eV and below 2.79 eV", "formation_energy_in_r2scan_ev": 6.9, "correction_included_in_hse06_ev": 0.1, "bonds_of_the_added_Os": "O at 1.90, O at 1.93, O at 1.94, O at 1.96, O at 2.01, O at 2.01 Å", "atoms_with_most_spin": [{"atom": "Os108", "spin": 1.98}, {"atom": "O19", "spin": 0.23, "from_the_added_atom_angstrom": 1.9, "bonds": "Os at 1.90, Zr at 2.06, Zr at 2.34 Å"}, {"atom": "O40", "spin": 0.17, "from_the_added_atom_angstrom": 2.0, "bonds": "Os at 2.01, Zr at 2.29, Zr at 2.42 Å"}, {"atom": "O3", "spin": 0.16, "from_the_added_atom_angstrom": 1.9, "bonds": "Os at 1.93, Zr at 2.15, Zr at 2.16 Å"}], "other_minima": [{"uncorrected_energy_over_this_in_hse06_ev": 0.53, "unpaired_electrons": 1}], "unpaired_electrons_tried_in_either_method": [1, 3], "starts": {"HSE06": 2, "r²SCAN": 18}, "largest_force_ev_per_angstrom": 0.044, "relaxed_positions_of_atoms_that_moved_over_0.15_angstrom": {"O1": [10.99, 0.96, 10.62], "O2": [0.76, 1.37, 7.4], "O3": [9.86, 6.28, 8.69], "O4": [5.69, 4.69, 0.97], "O5": [1.28, 9.16, 1.35], "O6": [9.04, 8.37, 9.87], "O7": [5.74, 11.21, 7.26], "O9": [10.35, 6.52, 0.56], "O10": [9.93, 3.87, 2.04], "O11": [0.53, 10.16, 9.41], "O13": [11.26, 8.69, 3.99], "O14": [4.48, 4.02, 4.0], "O15": [10.17, 9.99, 7.45], "O16": [5.64, 8.07, 0.76], "O17": [-0.36, 7.83, 6.26], "O18": [6.01, 0.48, 0.35], "O19": [8.87, 4.63, 10.69], "O25": [4.19, 1.52, 5.99], "O27": [3.42, 10.69, 4.6], "O30": [2.75, -0.17, 10.65], "O31": [3.37, 2.89, 0.38], "O32": [5.82, 7.9, 3.38], "O33": [4.75, 0.67, 9.31], "O35": [1.1, 6.79, 2.22], "O36": [7.5, 5.79, 3.4], "O37": [4.63, 6.46, 8.19], "O39": [9.49, 9.51, 1.41], "O40": [7.03, 6.37, 9.83], "O41": [3.49, 8.16, 5.86], "O43": [6.82, 2.21, 8.73], "O44": [7.75, 4.45, 8.21], "O45": [1.93, 4.28, 2.64], "O46": [8.02, 9.28, 6.13], "O47": [5.16, 4.08, 9.04], "O48": [2.96, 2.67, 8.54], "O49": [8.47, 0.49, 7.63], "O50": [9.0, 12.61, 2.11], "O51": [3.55, 8.44, 10.45], "O52": [5.49, 3.63, 6.48], "O53": [8.07, 7.31, 1.25], "O55": [4.32, 9.1, 8.21], "O56": [7.56, 2.47, 0.47], "O57": [8.87, 8.11, 3.98], "O58": [1.9, 3.25, 6.24], "O59": [3.95, -0.57, 1.99], "O60": [7.04, -1.05, 2.08], "O61": [2.59, 10.92, 7.33], "O62": [4.98, 2.07, 2.25], "O63": [8.41, 11.07, 10.24], "O64": [9.69, 2.35, 9.05], "O65": [4.13, 6.16, 2.39], "O66": [6.56, 9.49, 9.59], "O67": [5.49, 6.39, 5.51], "O71": [10.29, 3.9, 7.12], "Zr73": [6.28, 6.45, 1.93], "Zr74": [4.8, 2.18, 7.87], "Zr75": [7.54, 9.34, 0.48], "Zr76": [6.85, 0.13, 9.16], "Zr77": [2.83, 6.81, 7.28], "Zr78": [10.22, 7.88, 2.39], "Zr79": [0.28, 10.92, 0.5], "Zr81": [2.67, 9.96, 9.14], "Zr83": [5.61, 2.46, 4.61], "Zr85": [10.16, 0.15, 8.79], "Zr86": [6.16, 5.34, 7.18], "Zr87": [3.99, 3.97, 2.1], "Zr88": [0.88, 3.33, 8.09], "Zr89": [9.58, 2.55, 0.38], "Zr90": [5.37, 7.94, 9.62], "Zr92": [3.91, 6.76, 4.37], "Zr93": [7.15, 7.79, 5.0], "Zr94": [8.38, 2.73, 7.3], "Zr97": [3.28, 4.32, 9.72], "Zr100": [4.34, 0.94, 11.42], "Zr102": [8.69, 4.19, 3.84], "Zr103": [7.0, 3.97, 10.14], "Zr104": [2.15, 1.18, 5.89], "Zr105": [7.09, 1.15, 2.05], "Os108": [8.96, 6.51, 10.39]}}, {"charge": "0", "unpaired_electrons": 2, "carriers": "on or beside the defect", "lowest_of_the_charges_tried_at_fermi_levels": "above 2.79 eV and below 3.25 eV", "formation_energy_in_r2scan_ev": 9.03, "bonds_of_the_added_Os": "O at 1.90, O at 1.94, O at 1.99, O at 2.02, O at 2.06, O at 2.27 Å", "atoms_with_most_spin": [{"atom": "Os108", "spin": 1.4}, {"atom": "O19", "spin": 0.23, "from_the_added_atom_angstrom": 1.9, "bonds": "Os at 1.90, Zr at 2.04, Zr at 2.34 Å"}, {"atom": "O6", "spin": 0.15, "from_the_added_atom_angstrom": 1.9, "bonds": "Os at 1.94, Zr at 2.07, Zr at 2.12 Å"}], "other_minima": [{"uncorrected_energy_over_this_in_hse06_ev": 0.65, "unpaired_electrons": 4}], "unpaired_electrons_tried_in_either_method": [0, 2, 4], "starts": {"HSE06": 2, "r²SCAN": 20}, "largest_force_ev_per_angstrom": 0.03, "relaxed_positions_of_atoms_that_moved_over_0.15_angstrom": {"O1": [11.0, 0.96, 10.63], "O2": [0.79, 1.36, 7.42], "O3": [9.84, 6.31, 8.63], "O4": [5.74, 4.74, 0.96], "O5": [1.27, 9.19, 1.35], "O6": [9.0, 8.39, 9.88], "O7": [5.72, 11.19, 7.28], "O9": [10.33, 6.53, 0.61], "O10": [9.94, 3.86, 2.05], "O13": [11.26, 8.72, 3.99], "O14": [4.55, 4.16, 3.99], "O15": [10.15, 9.99, 7.46], "O16": [5.71, 8.04, 0.74], "O17": [-0.35, 7.84, 6.24], "O18": [5.99, 0.54, 0.37], "O19": [8.87, 4.65, 10.7], "O20": [5.98, 11.87, 3.99], "O21": [2.01, 5.2, 8.22], "O25": [4.2, 1.6, 5.98], "O27": [3.39, 10.74, 4.63], "O30": [2.76, -0.14, 10.64], "O31": [3.42, 2.98, 0.33], "O32": [5.81, 7.9, 3.41], "O33": [4.76, 0.73, 9.31], "O35": [1.1, 6.81, 2.23], "O36": [7.5, 5.81, 3.48], "O37": [4.42, 6.34, 8.34], "O38": [1.72, 8.16, 8.31], "O39": [9.49, 9.55, 1.42], "O40": [6.85, 6.37, 9.51], "O41": [3.39, 8.18, 5.81], "O43": [6.85, 2.21, 8.73], "O44": [7.79, 4.44, 8.21], "O45": [1.95, 4.3, 2.63], "O46": [8.0, 9.29, 6.14], "O47": [5.22, 4.07, 9.05], "O48": [2.99, 2.76, 8.53], "O49": [8.47, 0.49, 7.61], "O50": [8.99, 12.62, 2.12], "O51": [3.56, 8.48, 10.48], "O52": [5.52, 3.72, 6.52], "O53": [8.11, 7.36, 1.34], "O55": [4.28, 9.0, 8.17], "O56": [7.57, 2.48, 0.48], "O57": [8.86, 8.13, 4.0], "O58": [1.9, 3.24, 6.24], "O60": [7.02, -1.03, 2.07], "O61": [2.62, 10.94, 7.36], "O62": [4.94, 2.14, 2.28], "O63": [8.39, 11.09, 10.24], "O64": [9.7, 2.35, 9.06], "O65": [4.14, 6.21, 2.37], "O66": [6.51, 9.53, 9.61], "O67": [5.43, 6.5, 5.67], "O71": [10.31, 3.88, 7.12], "Zr73": [6.33, 6.47, 1.96], "Zr75": [7.54, 9.33, 0.48], "Zr76": [6.83, 0.15, 9.17], "Zr77": [2.78, 6.84, 7.26], "Zr78": [10.2, 7.89, 2.38], "Zr79": [0.28, 10.93, 0.5], "Zr81": [2.66, 9.95, 9.15], "Zr83": [5.61, 2.55, 4.63], "Zr85": [10.16, 0.15, 8.79], "Zr86": [6.16, 5.42, 7.34], "Zr87": [3.99, 4.03, 2.06], "Zr88": [0.89, 3.34, 8.1], "Zr89": [9.59, 2.56, 0.38], "Zr90": [5.38, 7.91, 9.63], "Zr92": [3.93, 6.75, 4.38], "Zr93": [7.14, 7.79, 5.02], "Zr100": [4.33, 1.01, 11.41], "Zr102": [8.72, 4.21, 3.85], "Zr103": [7.03, 3.98, 10.14], "Zr104": [2.17, 1.2, 5.88], "Zr105": [7.09, 1.17, 2.07], "Os108": [8.92, 6.53, 10.41]}}, {"charge": "−1", "unpaired_electrons": 1, "carriers": "on or beside the defect", "lowest_of_the_charges_tried_at_fermi_levels": "above 3.25 eV and below 3.65 eV", "formation_energy_in_r2scan_ev": 11.5, "correction_included_in_hse06_ev": 0.06, "bonds_of_the_added_Os": "O at 1.98, O at 2.00, O at 2.01, O at 2.02, O at 2.07, O at 2.33 Å", "atoms_with_most_spin": [{"atom": "Os108", "spin": 0.74}, {"atom": "O19", "spin": 0.11, "from_the_added_atom_angstrom": 2.0, "bonds": "Os at 1.98, Zr at 2.01, Zr at 2.14 Å"}], "unpaired_electrons_tried_in_either_method": [1, 3, 5], "starts": {"HSE06": 1, "r²SCAN": 18}, "largest_force_ev_per_angstrom": 0.033, "relaxed_positions_of_atoms_that_moved_over_0.15_angstrom": {"O1": [11.02, 0.96, 10.62], "O2": [0.84, 1.35, 7.42], "O3": [9.79, 6.3, 8.66], "O4": [5.75, 4.77, 0.98], "O5": [1.29, 9.19, 1.36], "O6": [8.96, 8.38, 9.88], "O7": [5.75, 11.17, 7.28], "O9": [10.31, 6.5, 0.66], "O10": [9.99, 3.83, 2.07], "O12": [8.19, 4.23, 5.77], "O13": [11.28, 8.71, 4.0], "O14": [4.56, 4.16, 3.99], "O15": [10.17, 9.97, 7.47], "O16": [5.72, 8.04, 0.72], "O17": [-0.35, 7.82, 6.27], "O18": [6.01, 0.55, 0.36], "O19": [9.13, 4.51, 10.61], "O20": [6.0, 11.87, 3.99], "O25": [4.23, 1.6, 5.99], "O27": [3.4, 10.76, 4.64], "O30": [2.78, -0.14, 10.62], "O31": [3.45, 2.99, 0.33], "O32": [5.83, 7.91, 3.4], "O33": [4.79, 0.77, 9.31], "O35": [1.13, 6.81, 2.22], "O36": [7.52, 5.82, 3.49], "O37": [4.39, 6.34, 8.35], "O38": [1.69, 8.15, 8.33], "O39": [9.51, 9.57, 1.42], "O41": [3.38, 8.2, 5.81], "O44": [7.83, 4.48, 8.17], "O45": [1.97, 4.3, 2.64], "O46": [8.02, 9.28, 6.13], "O47": [5.27, 4.07, 9.06], "O48": [3.03, 2.79, 8.52], "O50": [9.0, 12.61, 2.12], "O51": [3.55, 8.48, 10.48], "O52": [5.54, 3.75, 6.5], "O53": [8.13, 7.39, 1.37], "O55": [4.27, 9.0, 8.16], "O56": [7.57, 2.53, 0.51], "O57": [8.89, 8.14, 4.0], "O58": [1.93, 3.25, 6.23], "O60": [7.03, -1.03, 2.06], "O61": [2.63, 10.94, 7.36], "O62": [4.96, 2.15, 2.29], "O63": [8.41, 11.1, 10.23], "O64": [9.74, 2.31, 9.03], "O65": [4.15, 6.22, 2.38], "O66": [6.5, 9.56, 9.61], "O67": [5.42, 6.52, 5.68], "O71": [10.34, 3.88, 7.13], "Zr73": [6.37, 6.49, 1.96], "Zr75": [7.55, 9.33, 0.45], "Zr76": [6.86, 0.19, 9.17], "Zr77": [2.76, 6.85, 7.26], "Zr78": [10.22, 7.89, 2.37], "Zr79": [0.3, 10.94, 0.5], "Zr83": [5.63, 2.56, 4.62], "Zr85": [10.18, 0.15, 8.78], "Zr86": [6.16, 5.44, 7.36], "Zr87": [4.01, 4.05, 2.06], "Zr88": [0.93, 3.33, 8.11], "Zr89": [9.59, 2.57, 0.37], "Zr90": [5.37, 7.94, 9.62], "Zr93": [7.16, 7.79, 5.01], "Zr100": [4.35, 1.03, 11.4], "Zr102": [8.75, 4.21, 3.85], "Zr103": [7.19, 4.22, 10.19], "Zr104": [2.21, 1.2, 5.88], "Zr105": [7.11, 1.2, 2.05], "Os108": [8.87, 6.46, 10.46]}}, {"charge": "−2", "unpaired_electrons": 0, "carriers": "on or beside the defect", "lowest_of_the_charges_tried_at_fermi_levels": "above 3.65 eV", "formation_energy_in_r2scan_ev": 14.36, "correction_included_in_hse06_ev": 0.26, "bonds_of_the_added_Os": "O at 2.03, O at 2.04, O at 2.04, O at 2.08, O at 2.12, O at 2.31 Å", "other_minima": [{"uncorrected_energy_over_this_in_hse06_ev": 0.07, "unpaired_electrons": 0}], "unpaired_electrons_tried_in_either_method": [0, 2, 4], "starts": {"HSE06": 2, "r²SCAN": 12}, "largest_force_ev_per_angstrom": 0.016, "relaxed_positions_of_atoms_that_moved_over_0.15_angstrom": {"O1": [11.01, 0.97, 10.62], "O2": [0.84, 1.35, 7.42], "O3": [9.8, 6.29, 8.69], "O4": [5.71, 4.76, 1.01], "O5": [1.3, 9.21, 1.37], "O6": [8.96, 8.42, 9.89], "O7": [5.75, 11.15, 7.28], "O9": [10.28, 6.53, 0.68], "O10": [9.99, 3.84, 2.1], "O12": [8.19, 4.23, 5.78], "O13": [11.29, 8.71, 4.01], "O14": [4.54, 4.15, 4.0], "O15": [10.17, 9.96, 7.48], "O16": [5.68, 8.02, 0.73], "O17": [-0.35, 7.81, 6.28], "O18": [6.01, 0.57, 0.36], "O19": [9.19, 4.48, 10.61], "O20": [5.99, 11.87, 3.99], "O24": [1.02, 3.89, 10.28], "O25": [4.23, 1.6, 6.0], "O27": [3.4, 10.76, 4.64], "O30": [2.78, -0.13, 10.62], "O31": [3.44, 2.99, 0.35], "O32": [5.84, 7.91, 3.4], "O33": [4.78, 0.76, 9.3], "O35": [1.13, 6.82, 2.22], "O36": [7.52, 5.82, 3.52], "O37": [4.38, 6.35, 8.34], "O38": [1.7, 8.15, 8.33], "O39": [9.52, 9.61, 1.44], "O41": [3.38, 8.2, 5.81], "O43": [6.87, 2.18, 8.62], "O44": [7.83, 4.47, 8.18], "O45": [1.95, 4.32, 2.64], "O46": [8.02, 9.27, 6.13], "O47": [5.27, 4.08, 9.07], "O48": [3.02, 2.79, 8.53], "O50": [8.99, 12.62, 2.14], "O51": [3.53, 8.49, 10.48], "O52": [5.54, 3.74, 6.5], "O53": [8.12, 7.48, 1.45], "O55": [4.26, 9.02, 8.17], "O56": [7.55, 2.55, 0.52], "O57": [8.9, 8.13, 4.02], "O58": [1.93, 3.25, 6.23], "O60": [7.02, -1.01, 2.05], "O61": [2.63, 10.93, 7.35], "O62": [4.94, 2.15, 2.3], "O63": [8.4, 11.12, 10.22], "O64": [9.73, 2.29, 9.02], "O65": [4.14, 6.22, 2.4], "O66": [6.48, 9.56, 9.62], "O67": [5.43, 6.52, 5.68], "O71": [10.34, 3.87, 7.14], "Zr73": [6.41, 6.47, 1.93], "Zr75": [7.55, 9.3, 0.45], "Zr76": [6.86, 0.19, 9.17], "Zr77": [2.75, 6.84, 7.25], "Zr78": [10.21, 7.92, 2.36], "Zr79": [0.3, 10.96, 0.51], "Zr83": [5.63, 2.55, 4.62], "Zr85": [10.17, 0.15, 8.78], "Zr86": [6.16, 5.43, 7.37], "Zr87": [3.99, 4.05, 2.08], "Zr88": [0.92, 3.32, 8.12], "Zr89": [9.56, 2.59, 0.38], "Zr90": [5.35, 7.95, 9.62], "Zr93": [7.17, 7.78, 5.0], "Zr96": [10.47, 8.24, 8.52], "Zr100": [4.35, 1.03, 11.4], "Zr102": [8.75, 4.22, 3.87], "Zr103": [7.23, 4.35, 10.24], "Zr104": [2.2, 1.21, 5.88], "Zr105": [7.1, 1.21, 2.05], "Zr106": [9.48, 5.68, 6.74], "Os108": [8.8, 6.49, 10.5]}}]}